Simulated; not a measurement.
{"formula": "Sr3NiRu2O9", "space_group": "P-3m1", "property": "refractive index and optical absorption", "method": {"name": "r²SCAN+U by independent particles, moved to HSE06's gap, without excitons, local fields, phonons or spin–orbit coupling", "program": "dft", "known_error": "We have no test on magnets, and in our tests on 54 other crystals with direct gaps over 1.2 eV, it missed the refractive index measured below the gap by 3% on average."}, "notes": ["The onsets share the error of HSE06's gap. In our tests on 44 magnetic insulators of 3d metals, HSE06 missed the measured gap, mostly an edge of absorption, by 0.7 eV on average, and was usually too wide.", "The remaining notes are on the crystal's structure and ground state.", "r²SCAN+U can choose the wrong magnetic order, or give one to a crystal that really has none."], "caution": "Some of these results are doubtful; see the notes after them.", "values": {"refractive_index_at_long_wavelengths": 2.5, "electronic_permittivity": 6.25, "refractive_index_at_589_nm": 2.74, "birefringence_at_long_wavelengths": 0.004, "birefringence_at_589_nm": 0.0, "abbe_number": null, "onset_of_direct_absorption_at_1_per_μm_eV": 2.61, "onset_above_band_gap_eV": 0.12, "onset_of_direct_absorption_at_10_per_μm_eV": 3.01, "direct_absorption_at_589_nm_per_μm": 0, "efficiency_of_an_ideal_solar_cell_0.5_μm_thick_by_direct_absorption_percent": 9.9}, "structure": {"cell": {"a": 5.55, "c": 6.813}, "sites": [["Sr", "1a", 0, 0, 0], ["Sr", "2d", "1/3", "2/3", 0.3403], ["Ni", "1b", 0, 0, 0.5], ["Ru", "2d", "1/3", "2/3", 0.8294], ["O", "3e", 0.5, 0, 0], ["O", "6i", 0.1706, 0.8294, 0.6723]], "relaxed_in": "r²SCAN+U (U = 2.4 eV on Ni)", "starting_structure": "a calculated one from the Alexandria database"}, "ground_state": {"method": "r²SCAN+U", "program": "dft", "energy_above_hull_meV_per_atom": 0, "magnetic_order": "antiferromagnetic"}, "notes_on_the_results": {"notes": ["Every transition is moved up by 1.30 eV, which makes the least direct gap 2.50 eV, as in HSE06. That is also its band gap, to within 0.02 eV.", "The transition across r²SCAN+U's least direct gap is forbidden or nearly so: its Kane energy 2|p|²/m is under 0.01 eV. The first transition at that point whose mean Kane energy is 1 eV or more lies 1.77 eV higher.", "The polarisations' onsets lie close together: their spread, from where one reaches 1 per μm to where all do, is 0.07 eV.", "Up to 9 eV, the mean ε₂, smoothed by 0.1 eV, has peaks of 5.9 at 3.3 eV, 6.9 at 4.2 eV, 7.7 at 5.0 eV and 3.9 at 8.0 eV.", "The index rises by 0.3227 from 656 to 486 nm, for an Abbe number of 5.4, which doesn't count, since the crystal absorbs at or near those wavelengths.", "Sunlight (AM1.5G) offers 6.3 mA/cm² above the band gap of 2.49 eV, of which a film 500 nm thick on a mirror, with no reflection at its front, absorbs 4.9. With only the radiative loss of a perfect absorber with that gap, a film's efficiency would be 9.9%. That is as uncertain as the absorption near the edge.", "The shift exceeds the gap that it corrects, so the strength of the absorption near the edge is uncertain. Where that absorption is strong, the index is uncertain too, even at long wavelengths. In a magnet one shift for all transitions is crude, and those within an ion's own shell, which colour many such crystals, are missing.", "HSE06 can hold up moments and open a false gap in a compound of a 4d or 5d metal that is really a metal, as many ruthenates and molybdates are.", "The remaining notes are on the crystal's structure and ground state.", "The crystal has moments on Ru, which has no U, and in our tests on such compounds the gap in r²SCAN+U was typically a third of HSE06's.", "The ground state leaves out spin–orbit coupling, which is strong on Ru, and can change or remove the moments, and with them the order and any gap."]}, "run_times": {"this_property": ["HSE06 single point with band energies (30 atoms, 36 k-points, bands at 3 k-points, spin-polarised): 2.0 min on 16 vCPUs (AMD EPYC).", "r²SCAN+U single point with independent-particle optics (30 atoms, 144 k-points, 276 bands, k·p interpolation between the k-points, spin-polarised): 1.7 min on 16 vCPUs (AMD EPYC).", "r²SCAN+U single point with independent-particle optics (30 atoms, 144 k-points, 1 k-point for the optics, 98 empty bands, spin-polarised): 33 s on 16 vCPUs (AMD EPYC).", "Together these used 68 vCPU-minutes."]}}